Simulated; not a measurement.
{"formula": "MgTa2O6", "space_group": "Pbcn", "property": "point defect", "of": {"defect": "interstitial H"}, "method": {"name": "r²SCAN supercell at one k-point, searched from several starting structures in PBEsol, corrected for its size, and set against HSE06's band edges", "program": "VASP 6.6.1, with our DFT code for the band edges and the permittivity, and pydefect 0.10.1 for the correction"}, "notes": ["Charges from +1 to −1 were calculated, in a supercell of 144 atoms whose images lie 11.4 Å apart. There, at one mean-value k-point, away from Γ, VASP relaxed eleven defect structures with PBEsol, and then, with r²SCAN, the best at each charge that the defect held. A relaxation stops, often at its first step in the second functional, once it is predicted to gain under 4 meV more in the first or 8 meV in the second, and that gain is counted. One that runs out of steps may have up to 50 meV left. The size correction (after Kumagai and Oba) uses a static permittivity of 12 to 24 by axis.", "The remaining notes are on the crystal's structure and ground state.", "In a wide-gap oxide of Ti, V, Nb, Ta, Mo or W, the gap in r²SCAN is typically 0 to 15% below the measured edge of absorption, by our tests."], "caution": "Some of these results are doubtful; see the notes after them.", "values": {"host_band_gap_eV": 5.76, "stable_charges": [1, 0, -1], "transition_levels": [{"charges": "+1/0", "above_valence_band_eV": 4.59, "below_conduction_band_eV": 1.17, "kind": "electron localised at the defect"}, {"charges": "0/-1", "above_valence_band_eV": null, "below_conduction_band_eV": null}], "formation_energy_with_fermi_level_at_valence_band_top_eV": {"+1": -2.5, "0": 2.09, "-1": 6.99}, "formation_energy_with_fermi_level_in_mid_gap_eV": 0.38, "growth_for_these_energies": {"favours_the_defect": "most", "chemical_potentials_from_elements_at_0_K_eV": {"H": -0.71}, "in_equilibrium_with": ["H₂ gas at 1000 K and 1 bar"]}, "unpaired_electrons": {"+1": 0, "0": 1, "-1": 0}, "capture_of_a_carrier": {"charge_before": 0, "captures": "hole", "zero_phonon_line_eV": 4.59, "relaxation_energy_eV": 0.98, "mean_phonon_energy_meV": 83, "huang_rhys_factor": 11.8, "classical_barrier_to_nonradiative_capture_eV": 3.31, "emission_peak_if_radiative_eV": 3.61, "emission_width_at_300_K_eV": 0.7}}, "structure": {"cell": {"a": 14.19, "b": 5.713, "c": 5.038}, "sites": [["Mg", "4c", 0, 0.1606, 0.25], ["Ta", "8d", 0.1598, 0.3215, 0.7424], ["O", "8d", 0.0793, 0.1155, 0.5902], ["O", "8d", 0.0962, 0.3952, 0.0712], ["O", "8d", 0.2442, 0.3745, 0.4176]], "relaxed_in": "r²SCAN", "starting_structure": "a guess, made by putting other elements into another crystal's structure, and relaxing or resizing it with learned potentials"}, "ground_state": {"method": "r²SCAN", "program": "our DFT code", "energy_above_hull_meV_per_atom": 0, "magnetic_order": "none"}, "notes_on_the_results": {"notes": ["Aligned by the mean electrostatic potential, HSE06's valence-band top lies 0.75 eV below r²SCAN's, and its conduction-band bottom 0.36 eV above r²SCAN's, whose gap is 4.66 eV with the supercell's settings. These values leave out spin–orbit coupling, which narrows the ground state's gap by 0.03 eV. Unless it is said below, a deep level stays put while those edges move, so its depth changes by that edge's shift.", "At the level (+1/0) the electron is localised on a single Ta (one with 6 O neighbours). Its energy is taken from the orbital that it fills, in the distorted cell with that orbital empty, since r²SCAN would spread it out, and moves with the conduction-band bottom from r²SCAN to HSE06. The level (0/−1) isn't settled, since if the localised electron comes out too deep, it comes out too near the conduction band. The crossing (+1/−1) doesn't depend on that, and lies 4.75 eV above the valence-band top.", "At a charge of +1, it has 1 O at 1.03 Å. At a charge of −1, it has 1 Ta at 1.69 Å. At a charge of 0 the defect has the localised electron. 75% of its orbital is on one Ta. The Ta's 6 bonds to O, of 1.81 to 2.27 Å, lengthen by between 0.01 and 0.13 Å.", "At a charge of 0 the defect can capture a hole from the valence-band top, which frees 4.59 eV. The atoms then move, by 1.8 amu^½ Å in mass-weighted distance, and give 0.98 eV to phonons, so the emission peaks at 3.61 eV. Of that relaxation, 0.27 eV is the correction for the cell's size, mostly for the ions' polarisation beyond it. The motion and its forces are only those within the cell. By the forces that set off that motion, the phonons' mean energy is 83 meV, and so the Huang–Rhys factor is 12. That makes the band 0.67 eV wide at half its height in the cold, and 0.70 eV at 300 K. The two states' parabolas cross 3.3 eV up, which is the classical barrier to capture without light. Any error in HSE06's gap passes into these energies. Stiff modes rule the phonons' mean energy, so the Huang–Rhys factor is a lower bound. The hole is taken from its band's edge, though by this method it first traps itself in this crystal, by 0.69 eV, which would lower the zero-phonon line by as much. In our tests in GaN, this method's emission peaks were 0.15 to 0.9 eV too low.", "By this method an electron also traps itself in the perfect crystal, by 0.62 eV, so no more than the rest of its depth binds it to the defect.", "These numbers aren't settled, and are only for information. Counted from the valence-band top, the runs put the level (0/−1) at 4.90 eV.", "H₂ is taken as no richer than at 1000 K and 1 bar, and all else is at 0 K. Steam and hydrogen's other gaseous compounds are counted only as solids at 0 K, so in a crystal that hydrogen reduces easily the true formation energy is higher. With the Fermi level less than 2.50 eV above the valence-band top its energy is below zero, so it would form until it had pushed the Fermi level back.", "The charge 0 is stable by only 0.16 eV, which is within this method's error, so it may not be stable at all. Only its likeliest places were calculated, so a lower one may have been missed. Only the nearest neighbours are listed, so longer bonds may be left out. In such a compound of Ta, HSE06's gap may be too wide as well as too narrow, and the levels' depths err with it. The edges' error also passes into the formation energies of charged states, and of those with a shallow or localised carrier."], "on_the_method": {"known_error": "This sort of defect wasn't checked systematically, but donors' levels deeper than 0.1 eV were 0.4 eV from measured ones on average, and anion vacancies' 0.6 eV; formation energies were 0.5 eV off for Schottky and Frenkel pairs, nearly all in halides, and a like calculation of neutral oxygen vacancies was 0.8 eV off."}}, "run_times": {"this_property": ["Our DFT code, r²SCAN single point (36 atoms, 24 k-points): 12 s on 4 vCPUs (Intel Xeon).", "Our DFT code, HSE06 single point with band energies (36 atoms, 18 k-points, bands at 2 k-points): 74 s on 16 vCPUs (AMD EPYC).", "Our DFT code, r²SCAN single point with band energies (36 atoms, 50 k-points, bands at 4 k-points): 5 s on 16 vCPUs (AMD EPYC).", "Our DFT code, r²SCAN DFPT Γ-point phonons, permittivity and Born charges with their ground state (36 atoms, 24 k-points, further k-points of its own for the field's response): 77 s on 16 vCPUs (AMD EPYC).", "pydefect, finite-size charge corrections, 17 runs: 1 to 3 s each on 4 vCPUs (AMD EPYC), summing to 35 s.", "Its runs, timed or not, include those on the perfect crystal, and any on an element, but not those behind its hull of competing phases."]}}